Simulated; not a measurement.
{"formula": "Fe12Ge3As2", "space_group": "R32", "property": "orbital make-up of the electronic states", "method": {"name": "r²SCAN, with Löwdin's projections of the states", "program": "our DFT code", "known_error": "In our tests on 61 crystals, our DFT code and VASP agreed within 0.05 eV on a centre and 1 point on a share nine times in ten, but another choice of orbitals often changes a share by 10 to 60% of itself, and typically moves a centre by 0.1 eV, or by 0.3 for an early metal's d and 0.7 for a metal's p."}, "notes": ["Our DFT code projects the states on free atoms' orbitals, made orthogonal by Löwdin's method, and our own script averages over energy, so counts and shares are approximate.", "A shell's centre is the mean energy of the middle 80% of its filled states, over all its element's atoms, and its marks are the means around their 10% and 90% points. Its count includes its share of the bonds, so a formally empty shell has one too.", "Energies are from the Fermi level, and states are counted down to −12 eV, or −17 for Ge 4s, Ge 4p, As 4s and As 4p. A shell may have gaps between its marks, so its centre is a mean and needn't be a level. Weight in a distant band can pull a mark far out, and the centre too.", "Densities of states are of both spins, and are converged to about 5%, except beside narrow peaks and in dips. Those at the Fermi level are averaged over about 0.1 eV, so beside a steep edge they take in its tail.", "The rest of the states lies in shells that aren't named, such as most elements' outer s, or in no orbital, as between the atoms. Most metals' empty p shells aren't projected on, so their neighbours' counts and shares take in part of that weight.", "The remaining notes are on the crystal's structure and ground state.", "r²SCAN puts the magnetic metals Cr, Fe and Co too low in energy beside many of their compounds, so one that has been made can seem unstable, most of all where that element is among its competing phases.", "r²SCAN can give a metal moments that are too large, or that the real one lacks, and can choose the wrong order."], "values": {"filled_shells": {"Fe 3d": {"electrons_per_atom": 6.7, "centre_eV": -2.98, "lower_mark_eV": -5.1, "upper_mark_eV": -1.0}, "Ge 4s": {"electrons_per_atom": 1.5, "centre_eV": -9.89, "lower_mark_eV": -11.2, "upper_mark_eV": -4.1}, "Ge 4p": {"electrons_per_atom": 3.4, "centre_eV": -4.41, "lower_mark_eV": -6.9, "upper_mark_eV": -1.3}, "As 4s": {"electrons_per_atom": 1.7, "centre_eV": -12.07, "lower_mark_eV": -13.3, "upper_mark_eV": -5.4}, "As 4p": {"electrons_per_atom": 4.0, "centre_eV": -4.67, "lower_mark_eV": -7.0, "upper_mark_eV": -1.3}}, "states_at_the_fermi_level_per_eV_per_atom": 0.61, "mean_states_per_eV_per_atom_in_ranges_from_the_fermi_level": {"−1.5 to 0 eV": 0.68, "−0.3 to 0 eV": 0.51, "0 to 0.3 eV": 0.71, "0 to 1.5 eV": 0.86}, "shares_at_the_fermi_level_percent": {"Fe 3d": 75, "Ge 4p": 10, "As 4p": 7, "Ge 4s": 1, "As 4s": 1, "the rest": 7}, "states_at_the_fermi_level_per_eV_per_atom_of_its_element": {"Fe 3d": 0.64, "Ge 4s": 0.045, "Ge 4p": 0.34, "As 4s": 0.034, "As 4p": 0.34}}, "structure": {"cell": {"a": 7.003, "c": 15.608}, "sites": [["Fe", "3a", 0, 0, 0], ["Fe", "6c", 0, 0, 0.3816], ["Fe", "9e", 0.7614, 0, 0.5], ["Fe", "18f", 0.0204, 0.3227, 0.7471], ["Ge", "9d", 0.654, 0, 0], ["As", "6c", 0, 0, 0.1566]], "relaxed_in": "r²SCAN", "starting_structure": "a calculated one from the Alexandria database"}, "ground_state": {"method": "r²SCAN", "program": "our DFT code", "energy_above_hull_meV_per_atom": 86, "magnetic_order": "ferromagnetic"}, "notes_on_the_results": {"notes": ["Within 1.5 eV of the Fermi level the density of states, per eV and atom and averaged over about 0.1 eV, is highest (1.48) at +1.45 eV. Within 1.5 eV of the Fermi level it is lowest (0.46) at −0.35 eV."]}, "run_times": {"this_property": ["Our DFT code, r²SCAN single point with density of states (17 atoms, 7×7×7 k-mesh, 12×12×12 k-mesh for the density of states, spin-polarised): 8.0 min on 16 vCPUs (Intel Xeon)."]}}